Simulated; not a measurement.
{"material": "anatase TiO₂ with 1 Be for Ti and 1 O vacancy in 12 formula units, in the lowest arrangement found, stress-free", "wanted": "its permittivity, soft modes and gap, as a capacitor's dielectric", "series": ["anatase TiO₂ with 1 M for Ti and 1 O vacancy in 12 formula units, in the lowest arrangement found, stress-free: M changes", "anatase TiO₂ with n times 1 Be for Ti and 1 O vacancy, in the lowest arrangement found, stress-free: the share changes"], "method": "Plane-wave PAW DFT in VASP 6.6.1 (a patched build, r10), at 0 K and without spin, in a neutral periodic cell, Ti₁₁BeO₂₃. It has a cutoff of 600 eV, mostly the GW potentials, a correction for Pulay stress, and 16 k-points, moved a quarter of a step off Γ. The learned potential PET-MAD relaxed all 16 distinct arrangements of the added and missing atoms. It then searched for distortions from 190 shaken starts, and PBEsol relaxed its lowest 3 minima and went on from the lowest. The arrangements had two searches, of which the second and longer favoured symmetric ones, and replaced the first only if PBEsol put it 3 meV per formula unit lower. Each functional relaxed the atoms and the lattice itself, and went on downhill wherever a vibration at Γ was unstable, alone or with a strain, whose stiffness was taken from the learned potential. So only distortions with this cell's period were tried. Force constants are by central differences: along all 102 directions in PBEsol, and along the soft and polar ones (22 in r²SCAN+rVV10 and 22 in the LDA) in the others, with PBEsol's between the rest. Optical permittivities and Born charges are by perturbation theory, which VASP doesn't have for meta-GGAs. So each permittivity that is labelled r²SCAN+rVV10 has that functional's structure and forces, but PBEsol's optical part and Born charges on that structure. For fields of 1 MV/cm, the atoms are relaxed at fixed strain under the field's forces on their zero-field Born charges, with the symmetry that the field leaves. Gaps are on a finer mesh through Γ. A hybrid's is for the r²SCAN+rVV10 structure, as PBEsol's gap there plus the hybrid's change from it on a coarse mesh. The dielectric-dependent hybrid is PBE0 with its share of exact exchange set to 1 over PBEsol's mean optical permittivity there.", "definitions": "Permittivities are relative and at fixed strain, for one domain with classical ions at 0 K, and have no part from moving walls, hopping defects or carriers. a, b and c are the conventional axes of the ideal anatase structure, as this cell deforms them. Where it shears them, values along a, b and c are along the three perpendicular directions that lie nearest to them. A mean is a third of the trace. A numerical range is for every force constant being 0.1 eV/Å² stiffer or softer, and a permittivity is given as over a value where a direction that carries a dipole is too flat to resolve. The permittivity between two fields is the change in electric displacement over the change in field, each applied to the relaxed cell. An axis's soft mode is the lowest transverse vibration that gives at least a tenth of the ions' permittivity along it, or else the one that gives most. Where several give about a tenth, a slight change in the forces can change which that is. A negative frequency is an imaginary one. A polar distortion is one that allows a polarisation which the ions on their ideal sites wouldn't, and may be only a dopant's off-centring. Shifts are from the nearest ideal sites, less the anions' mean shift. Their polarisation has no part from the electrons, and includes that of the atoms that move around a dopant or vacancy, which isn't ferroelectricity. Space groups hold within 0.012 Å, and coordinations are Hoppe's effective ones. A cell's framework is the bonds of the cations on Ti's sites, up to 1.3 times each one's mean length. The cell counts as its phase while it keeps most of the ideal framework's bonds, gains few others, and keeps roughly its shape, so it may be tilted, distorted, or rebuilt around a dopant.", "known_errors": ["Against measurements, where the first method is judged by marks that were set beforehand. In these checks alone, a cell with any polar distortion counts as having a 1/ε of 0, since none of the measured crystals is ferroelectric.", "1/ε of rutile, anatase, SnO₂ and GeO₂ at room temperature, in r²SCAN+rVV10, PBEsol and the LDA: 7 values are off by a mean 27%, 31% and 21%, or with signs −23%, −31% and −19% (mark 20%). That misses.", "1/ε of rutile, titanates and BaZrO₃ under 50 K, in r²SCAN+rVV10, PBEsol and the LDA: 6 values are off by a mean 32%, 49% and 31%, or with signs −27%, −49% and −2.7% (mark 20%). That misses.", "1/ε between undoped oxides or their axes, in r²SCAN+rVV10, PBEsol and the LDA: 20 changes are off by 23%, 24% and 26% of their mean size (mark 50%); the sign is right in 20, 20 and 20 of 20 (mark 80%). That passes. Scored again afterwards, with each polar cell's own permittivity: 20 changes are off by 24%, 26% and 26% of their mean size; the sign is right in 20, 19 and 20 of 20.", "1/ε with doping or alloying, in rutile, perovskites and MgO, where Al in rutile has only a sign, in r²SCAN+rVV10, PBEsol and the LDA: 7 changes are off by 132%, 122% and 136% of their mean size (mark 50%); the sign is right in 8, 5 and 7 of 10 (mark 80%). That misses. Scored again afterwards, with each polar cell's own permittivity: 7 changes are off by 62%, 72% and 63% of their mean size; the sign is right in 8, 6 and 7 of 10.", "SrTiO₃'s permittivity between ±1 MV/cm at room temperature, from a fit that is probably extrapolated, and which of two directions in rutile a field lowers more, in r²SCAN+rVV10, PBEsol and the LDA: 1 value is off by 39%, 54% and 17%, or with signs 39%, 54% and 17% (mark 30%); the sign is right in 1, 1 and 1 of 1 (mark 100%). That misses.", "Undoped oxides' soft modes at room temperature, in r²SCAN+rVV10, PBEsol and the LDA: 11 values are off by a mean 17%, 27% and 15%, or with signs −14%, −27% and −9% (mark 15%). That misses.", "Undoped oxides' lattice constants at room temperature, in r²SCAN+rVV10, PBEsol and the LDA: 12 values are off by a mean 0.2%, 0.3% and 1.2%, or with signs −0.2%, −0.3% and −1.2% (mark 0.5%). That passes.", "Undoped oxides' optical permittivity, which for the first method is PBEsol's on its structure, in r²SCAN+rVV10, PBEsol and the LDA: 7 values are off by a mean 15%, 16% and 15%, or with signs 15%, 16% and 15% (mark 10%). That misses.", "Undoped oxides' gaps, mostly optical ones, in HSE06, the dielectric-dependent hybrid, r²SCAN+rVV10, PBEsol and the LDA: 18 values are off by a mean 8%, 6%, 29%, 42% and 40%, or with signs −2.6%, 3.0%, −29%, −42% and −40% (mark 10%); 11 changes are off by 38%, 20%, 38%, 48% and 43% of their mean size (mark 50%); the sign is right in 10, 11, 10, 9 and 10 of 11 (mark 80%). That passes.", "A ferroelectric cell's permittivity is that of one frozen domain. So a dopant or strain that makes it more polar can lower it here, and yet raise it at room temperature, by bringing the Curie point nearer. No such permittivity has a check against measurements.", "A finer k-mesh moved a soft mode's force constant by up to 0.1 eV/Å² in rutile, anatase and SrTiO₃, which is about 3% of a permittivity of 100, and 30% of one of 1,000. Equivalent axes can differ by as much. Four cases were repeated whole on finer meshes, which moved their gaps by under 1%.", "In the first 63 repeats in Quantum ESPRESSO, with other potentials, PBEsol's 1/ε differed by a median 3%. Soft crystals differed more: KTaO₃'s permittivity was about 330 here and 2,500 there, and BaO's 109 and 75.", "A doped cell is one arrangement, and not an average over them. So the arrangement, and the cell's shape, can decide the sign of a change, and of a trend with the share.", "The learned potential slightly favours polar forms. Of the first 135 cells that were searched again from another seed, two ended lower, by 1 and 4 meV per formula unit. "], "static_permittivity_along_a_b_c": {"r²SCAN+rVV10": [35.8, 44.2, 23.4], "PBEsol": [39.5, 49.3, 24.8], "LDA": [33.5, 38.3, 23.0]}, "mean_static_permittivity": {"r²SCAN+rVV10": 34.5, "PBEsol": 37.8, "LDA": 31.6}, "optical_permittivity_along_a_b_c": {"PBEsol on the r²SCAN+rVV10 structure": [5.94, 6.15, 5.74], "PBEsol": [5.9, 6.14, 5.74], "LDA": [6.0, 6.2, 5.77]}, "along b (the most polarisable axis in PBEsol)": {"static_permittivity's_numerical_range": {"r²SCAN+rVV10": [42.5, 46.2], "PBEsol": [46.8, 52.5], "LDA": [37.4, 39.3]}, "permittivity_between_fields_of_±1_MV_per_cm": {"r²SCAN+rVV10": 43.9, "PBEsol": 48.1, "LDA": 38.1}, "polarisation_gained_in_each_field_uC_per_cm2": {"r²SCAN+rVV10": [3.8, 3.8], "PBEsol": [4.17, 4.17], "LDA": [3.29, 3.29]}, "energy_stored_in_each_field_J_per_cm3": {"r²SCAN+rVV10": [1.89, 1.89], "PBEsol": [2.06, 2.06], "LDA": [1.64, 1.64]}}, "soft_mode_along_a_b_c_per_cm": {"r²SCAN+rVV10": [284, 87, 349], "PBEsol": [287, 79, 336], "LDA": [298, 98, 358]}, "its_share_of_the_ions'_permittivity": {"r²SCAN+rVV10": [0.1, 0.27, 0.32], "PBEsol": [0.14, 0.32, 0.29], "LDA": [0.14, 0.14, 0.28]}, "the_cell's_lowest_and_highest_optical_vibration_per_cm": {"PBEsol": [79, 892]}, "gap_eV": {"r²SCAN+rVV10": 2.99, "PBEsol": 2.57, "LDA": 2.58, "HSE06": 4.17, "dielectric-dependent hybrid": 4.14}, "dielectric-dependent_hybrid's_share_of_exact_exchange": 0.168, "space_group": {"r²SCAN+rVV10": "Cm, whose arrangement is itself polar", "PBEsol": "Cm, whose arrangement is itself polar", "LDA": "Cm, whose arrangement is itself polar"}, "a_b_c_A": {"r²SCAN+rVV10": [3.77, 3.677, 9.728], "PBEsol": [3.78, 3.678, 9.728], "LDA": [3.736, 3.649, 9.64]}, "angles_deg": {"r²SCAN+rVV10": [90.0, 88.7, 90.0], "PBEsol": [90.0, 88.5, 90.0], "LDA": [90.0, 88.7, 90.0]}, "volume_per_formula_unit_A3": {"r²SCAN+rVV10": 33.7, "PBEsol": 33.8, "LDA": 32.84}, "mean_polar_shift_of_Ti_along_a_b_c_A": {"r²SCAN+rVV10": [-0.064, 0.0, -0.028], "PBEsol": [-0.068, 0.0, -0.028], "LDA": [-0.062, 0.0, -0.027]}, "polarisation_of_the_ions'_shifts_by_formal_charges_uC_per_cm2": {"r²SCAN+rVV10": 8.4, "PBEsol": 9.0, "LDA": 8.2}, "what_explains_them_in_r²SCAN+rVV10": {"by_element": {"Ti": {"mean_bond_A": 1.923, "shortest_bond_A": 1.766, "coordination": 5.5, "largest_shift_A": 0.38, "mean_PBEsol_born_charge_along_a_b_c_e": [5.8, 6.01, 5.4]}, "Be": {"mean_bond_A": 1.661, "shortest_bond_A": 1.63, "coordination": 4.0, "largest_shift_A": 0.59, "mean_PBEsol_born_charge_along_a_b_c_e": [1.69, 3.19, 2.25]}, "O": {"largest_shift_A": 0.54, "mean_PBEsol_born_charge_along_a_b_c_e": [-2.85, -3.01, -2.68]}}, "framework's_bonds": {"ideal": 69, "lost": 2, "new": 0}, "cations_on_the_sites_beside_each_anion_vacancy": ["Be Ti Ti"], "valence_edge": {"over_the_mean_potential_at_the_oxygen_cores_eV": 122.23, "elements'_shares": {"O": 0.96}}, "conduction_edge": {"over_the_mean_potential_at_the_oxygen_cores_eV": 125.22, "elements'_shares": {"Ti": 0.95, "O": 0.05}}}, "changes": {"from": "anatase TiO₂, stress-free", "1000 over the mean static permittivity": {"r²SCAN+rVV10": 8.0, "PBEsol": 7.1, "LDA": 9.3, "methods_agree_on_the_sign": "yes"}, "the permittivity between fields of ±1 MV/cm along the most polarisable axis": {"r²SCAN+rVV10": -13.4, "PBEsol": -14.5, "LDA": -15.0, "methods_agree_on_the_sign": "yes"}, "the gap, in eV": {"r²SCAN+rVV10": 0.44, "PBEsol": 0.43, "LDA": 0.47, "HSE06": 0.48, "dielectric-dependent hybrid": 0.64, "methods_agree_on_the_sign": "yes"}}, "r²SCAN+rVV10_structure": {"cell_A": [[7.539, 0.0, 0.089], [1.94, 5.515, 4.886], [1.94, -5.515, 4.886]], "fractional_positions": {"Ti": "0.9620 0.3375 0.6709; 0.9991 0.9989 0.9985; 0.9991 0.6652 0.3322; 0.3980 0.0442 0.3775; 0.4964 0.0201 0.9668; 0.4964 0.6335 0.3534; 0.3753 0.4223 0.0800; 0.3753 0.7467 0.7556; 0.8394 0.0845 0.4178; 0.8735 0.4208 0.0906; 0.8735 0.7573 0.7542", "Be": "0.5285 0.3783 0.7117", "O": "0.1365 0.1637 0.4971; 0.1036 0.4777 0.1150; 0.4510 0.5486 0.8819; 0.4566 0.2303 0.8509; 0.5949 0.1071 0.4404; 0.3939 0.1995 0.1842; 0.3939 0.8509 0.5328; 0.2702 0.6180 0.2879; 0.2702 0.9546 0.9514; 0.4566 0.5176 0.5637; 0.6070 0.4354 0.1481; 0.1036 0.7816 0.8111; 0.4846 0.8591 0.1924; 0.8692 0.5496 0.8830; 0.7582 0.2870 0.6203; 0.9836 0.2184 0.8814; 0.9235 0.2010 0.2114; 0.9235 0.8780 0.5344; 0.7691 0.6076 0.3085; 0.7691 0.9752 0.9410; 0.9836 0.5480 0.5518; 0.6070 0.8147 0.7687; 0.9530 0.8757 0.2090"}}, "run_times": ["a search with the learned potential PET-MAD (35 atoms): 198 s on 16 vCPUs (AMD EPYC).", "a search with the learned potential PET-MAD (35 atoms): 238 s on 32 vCPUs (AMD EPYC).", "PBEsol relaxation in VASP, 4 runs (35 atoms): 324 to 696 s each on 32 vCPUs (AMD EPYC, Intel Xeon).", "PBEsol forces on displaced atoms in VASP, 10 runs (35 atoms): 944 to 2,683 s each on 32 vCPUs (AMD EPYC, Intel Xeon).", "r²SCAN+rVV10 relaxation in VASP (35 atoms): 1,220 s on 32 vCPUs (AMD EPYC).", "PBEsol permittivity and Born charges by perturbation theory in VASP, 2 runs (35 atoms): 2,820 to 4,241 s each on 32 vCPUs (AMD EPYC).", "r²SCAN+rVV10 forces on displaced atoms in VASP, 10 runs (35 atoms): 542 to 1,323 s each on 32 vCPUs (AMD EPYC, Intel Xeon).", "r²SCAN+rVV10 relaxation under constant forces in VASP (35 atoms): 1,541 s on 32 vCPUs (AMD EPYC).", "r²SCAN+rVV10 levels on a fine mesh in VASP (35 atoms): 655 s on 32 vCPUs (AMD EPYC).", "PBEsol relaxation under constant forces in VASP (35 atoms): 481 s on 32 vCPUs (AMD EPYC).", "PBEsol levels on a fine mesh in VASP, 2 runs (35 atoms): 253 to 478 s each on 32 vCPUs (AMD EPYC, Intel Xeon).", "LDA relaxation in VASP, 2 runs (35 atoms): 169 to 1,315 s each on 32 vCPUs (AMD EPYC, Intel Xeon).", "LDA forces on displaced atoms in VASP, 3 runs (35 atoms): 1,024 to 1,629 s each on 32 vCPUs (AMD EPYC).", "LDA permittivity and Born charges by perturbation theory in VASP (35 atoms): 1,532 s on 32 vCPUs (Intel Xeon).", "LDA relaxation under constant forces in VASP (35 atoms): 409 s on 32 vCPUs (AMD EPYC).", "LDA levels on a fine mesh in VASP (35 atoms): 326 s on 32 vCPUs (AMD EPYC).", "HSE06 single point in VASP (35 atoms): 807 s on 32 vCPUs (AMD EPYC).", "dielectric-dependent hybrid single point in VASP (35 atoms): 626 s on 32 vCPUs (AMD EPYC)."]}